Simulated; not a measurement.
{"formula": "Ba4Y2Cu5FeO14", "space_group": "Cmmm", "property": "relaxed structure and formation energy", "method": {"name": "r²SCAN+U (U = 2.5 eV on Fe)", "program": "dft", "known_error": "On oxides and halides with a U in our tests, it missed measured formation enthalpies by 0.03 eV per atom and volumes by 1% on average. Its competing phases and elements may have used any of our builds. Put on one zero, their energies agreed within 0.13 meV per atom in nine of ten, but about one magnetic run in fifty ended in another state."}, "notes": ["A learned potential took the relaxation's first steps, and DFT finished it. No distortion of lower symmetry was looked for, except any that an order of spins or orbitals brings, so the crystal may be unstable against one.", "The hull is built from a list of measured and predicted phases of these elements, in the same method. Most of those were relaxed by a learned potential and then loosely by DFT, which in a few left the potential's cell as it was.", "The energies of the metals with a U, and of O₂, F₂ and Cl₂, each have a shift that is fitted to measured formation enthalpies.", "The states at the Fermi level are averaged over about 0.1 eV.", "A label such as Cu1 counts that element's sites, in the structure's order.", "r²SCAN binds monovalent Cu in oxides too weakly against divalent Cu and the metal, by about 0.1 eV for each Cu atom in our test against measurement. So it makes Cu₂O unstable against CuO and Cu, though the real one is stable.", "r²SCAN+U can choose the wrong magnetic order, or give one to a crystal that really has none."], "caution": "Some of these results are doubtful; see the notes after them.", "structure": {"cell": {"a": 7.716, "b": 23.421, "c": 3.833}, "sites": [["Ba", "8p", 0.2488, 0.4072, 0], ["Y", "4e", 0.25, 0.25, 0], ["Cu", "2c", 0.5, 0, 0.5], ["Cu", "4j", 0, 0.1798, 0.5], ["Cu", "4j", 0, 0.3217, 0.5], ["Fe", "2d", 0, 0, 0.5], ["O", "4h", 0.2497, 0, 0.5], ["O", "4i", 0, 0.1892, 0], ["O", "4i", 0, 0.3112, 0], ["O", "4j", 0, 0.078, 0.5], ["O", "4j", 0, 0.4207, 0.5], ["O", "8q", 0.2489, 0.1892, 0.5]], "relaxed_in": "r²SCAN+U (U = 2.5 eV on Fe)", "before_relaxation": {"source": "a calculated one from the Alexandria database", "space_group": "Cmmm", "cell": {"a": 7.823, "b": 23.869, "c": 3.853}, "sites": [["Ba", "8p", 0.2484, 0.4075, 0], ["Y", "4e", 0.25, 0.25, 0], ["Cu", "2c", 0.5, 0, 0.5], ["Cu", "4j", 0, 0.1787, 0.5], ["Cu", "4j", 0, 0.3221, 0.5], ["Fe", "2d", 0, 0, 0.5], ["O", "4h", 0.2511, 0, 0.5], ["O", "4i", 0, 0.1904, 0], ["O", "4i", 0, 0.3104, 0], ["O", "4j", 0, 0.0784, 0.5], ["O", "4j", 0, 0.421, 0.5], ["O", "8q", 0.25, 0.1896, 0.5]]}}, "values": {"formation_energy_eV_per_atom": -2.205, "energy_above_hull_meV_per_atom": 31, "band_gap_eV": 0.0, "states_at_fermi_level_per_eV_per_atom": 0.12, "unenhanced_sommerfeld_coefficient_mJ_per_K2_per_mol_of_atoms": 0.28, "density_g_per_cm3": 6.35, "volume_Å3_per_atom": 13.32, "magnetic_order": "antiferromagnetic", "kind_of_order_is_decided_in_this_method": true, "net_moment_μB_per_formula_unit": 0.0, "dimensions_of_bonding": 3, "is_polar": false, "nearest_neighbours_Å": {"Fe–O": 1.83, "Cu–O": 1.86, "Y–O": 2.39, "Ba–O": 2.73}, "neighbours": {"Ba": "10 O at 2.73 to 2.98 Å", "Y": "8 O (4 at 2.39 and 4 at 2.40 Å) [YO₈ cube]", "Cu1": "4 O (2 at 1.86 and 2 at 1.93 Å) [CuO₄ square]", "Cu2 and Cu3": "5 O (4 at 1.93 to 1.95 and 1 at 2.32 to 2.38 Å) [CuO₅ square pyramid]", "Fe": "4 O (2 at 1.83 and 2 at 1.93 Å) [FeO₄ square]", "O1": "1 Fe at 1.93 Å, 1 Cu at 1.93 Å (Fe–O–Cu 180°) and 4 Ba at 2.90 Å", "O2, O3 and O6": "2 Cu at 1.93 to 1.95 Å (165 to 167° apart), 2 Y at 2.39 to 2.40 Å and 2 Ba at 2.96 to 2.98 Å", "O4": "1 Fe at 1.83 Å, 1 Cu at 2.38 Å (Fe–O–Cu 180°) and 4 Ba at 2.75 Å", "O5": "2 Cu at 1.86 and 2.32 Å (180° apart) and 4 Ba at 2.73 Å"}, "shortest_distances_of_other_pairs_Å": {"Y–Cu": 3.18, "Cu–Cu": 3.32, "Ba–Cu": 3.37, "Ba–Fe": 3.49, "Ba–Y": 3.68, "Ba–Ba": 3.83, "Y–Y": 3.83, "Fe–Fe": 3.83, "Cu–Fe": 3.86}, "lowest_mixture_of_other_formulas": [{"formula": "Ba2YCu4O8", "space_group": "Cmmm", "share_of_atoms": 0.577, "formation_energy_eV_per_atom": -1.978, "structure_is_from": "the Materials Project"}, {"formula": "BaYFeO4", "space_group": "Pnma", "share_of_atoms": 0.269, "formation_energy_eV_per_atom": -2.96, "structure_is_from": "the Materials Project"}, {"formula": "BaCuO2", "space_group": "Cmcm", "share_of_atoms": 0.154, "formation_energy_eV_per_atom": -1.938, "structure_is_from": "the Materials Project"}], "energy_above_that_mixture_meV_per_atom": 31}, "notes_on_the_results": {"notes": ["Through its 10 O, Ba shares faces with 4 Ba, 1 Y and 4 Cu, edges with 1 Ba, 2 Cu and 2 Fe, and corners with 6 Ba and 4 Y. Through its 8 O, Y shares faces with 2 Ba, edges with 4 Y and 8 Cu, and corners with 8 Ba. Through its 4 O, Cu1 shares edges with 8 Ba, and corners with 2 Cu (Cu–O–Cu 180°) and 2 Fe. Through its 5 O, Cu2 shares faces with 4 Ba, edges with 4 Y, and corners with 4 Cu (Cu–O–Cu 166 to 167°) and 1 Fe. Through its 5 O, Cu3 shares faces with 4 Ba, edges with 4 Y, and corners with 5 Cu (Cu–O–Cu 165 to 180°). Through its 4 O, Fe shares edges with 8 Ba, and corners with 4 Cu.", "The formation energy is relative to bcc Ba, hcp Y (ferromagnetic in r²SCAN, unlike the real metal; the moments lower that metal by about 40 meV per Y atom), fcc Cu, Fe's fitted energy and O₂'s fitted energy.", "No other structure of this formula was found to lie lower.", "Occupations of the d shells' natural orbitals, out of 1 for each spin, with U = 2.5 eV on Fe: Fe, majority 1.00 × 3, 0.95, 0.64 and minority 0.89, 0.32, 0.17, 0.13, 0.08.", "The electrons with a U may settle in several states, and this is the lowest that a search found in this cell.", "The crystal comes out as a metal with its U, which suits insulators: a U favours moments, and an order of charges or orbitals that would open a gap can be missed."]}, "run_times": {"relaxation_and_ground_state": ["The learned potential PET-OMat, first guess at the structure, which DFT may not use (26 atoms): 12 s on 4 vCPUs (AMD EPYC).", "r²SCAN+U single point, 4 runs (26 atoms): from 26 s to 35 s (both of those: 24 k-points, spin-polarised) on 4 vCPUs (AMD EPYC), summing to 2.0 min.", "r²SCAN+U single point, 46 runs (spin-polarised): from 19 s (26 atoms, 72 k-points, light settings) to 2.0 min (52 atoms, 160 k-points) on 16 vCPUs (AMD EPYC), summing to 26 min.", "r²SCAN+U search for the lowest filling of the orbitals, 2 runs (spin-polarised, light settings): 91 s (26 atoms, 12 k-points) and 9.3 min (52 atoms, 6 k-points) on 4 vCPUs (AMD EPYC).", "r²SCAN+U relaxation, 2 runs (spin-polarised): 54 s (26 atoms, 120 k-points, 6 steps) and 2.5 min (52 atoms, 75 k-points, 7 steps) on 16 vCPUs (AMD EPYC).", "r²SCAN+U single point, 8 runs (52 atoms, 36 k-points, spin-polarised, light settings): 51 to 95 s each on 16 vCPUs (AMD EPYC), summing to 9.7 min.", "r²SCAN+U single point with band energies (52 atoms, 160 k-points, bands at 62 k-points, spin-polarised): 2.6 min on 16 vCPUs (AMD EPYC).", "Together these used 12 vCPU-hours."]}}